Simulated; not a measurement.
{"film": "amorphous Ta₃N₅", "guest": "Na", "charge": "+1", "method": "Plane-wave PAW DFT in our DFT code, at Γ, in fixed periodic cells with one added atom of the guest. Many starts were proposed by a learned potential, and r²SCAN found every structure here, with a cutoff of 330 eV, coarse grids and a held total spin. Energies are single points at those structures, with a free spin and the program's search for lower electronic states, in r²SCAN, r²SCAN+rVV10 and PBEsol at 570 eV, and in HSE06 and DD-PBE0 at 510 eV. (The cutoffs are smooth, and the program's warnings quote their upper ends, 10% higher.) Another method may prefer another site, spin or path than r²SCAN's. DD-PBE0 is PBE0 with 1/ε∞ of exact exchange, here 0.11. A full shell with a wide gap was tested for a magnetic state only in r²SCAN. There is no spin–orbit coupling, and no thermal or zero-point term. A cell's highest filled and lowest empty Kohn–Sham levels are given where they lie at the guest, shifted for its images, which can put them outside the gap.", "cells": "The film is modelled by 5 periodic cells, with no surface, which were chosen from 8 for a low energy and a wide gap. They were quenched from the melt, with springs to keep hot anions from pairing: 3 by the learned potential NEP89, under 1 GPa, at a median of about 40 K/ps and 2 by the learned potential PET-MAD-S 1.6 at a median of about 300 K/ps. The learned potential PET-MAD-S 1.6 then annealed each briefly and kept whichever of 230 or more local disturbances lowered it, and r²SCAN+rVV10 relaxed it to zero stress. This record uses 2 of them.", "check_against_measurements": "This film and charge haven't been checked. In the method's main check, which it missed, singly charged ions' barriers in SiO₂ and As₂Se₃ were about a quarter too low. Six looser comparisons were from 56% too low to 31% too high, and four disputed or doubtful measurements were missed by factors of 2 to 9.", "known_errors": "Cells' barriers scatter by a median 21% of their mean. A missed chain leaves a barrier too high, and a missed site too low. Searched twice as hard from another seed, 11 barriers under 2.8 eV moved by a mean of 7% (37% at worst). Higher ones are usually too high: 11 moved by a mean of 12% (39% at worst), mostly downwards. The RPA, at r²SCAN's structures, differed from 113 full shells' barriers by a mean of 4%, and VASP's r²SCAN from 14 barriers by 1%. In cells four times as large, 9 barriers at charge +1 moved by a mean of 1.4%, and 3 other saddles weren't found again. Real films have rarer and deeper traps, and other defects, than a few small cells do.", "film_alone": {"atoms_in_a_cell": {"N": 70, "Ta": 42}, "density_g_per_cm3": 10.28, "r²SCAN_permittivity_at_Γ_as_a_median_of_three_cells": {"static": 42.15, "optical": 8.98}, "gap_at_Γ_eV": {"r²SCAN": 1.71, "r²SCAN+rVV10": 1.7, "PBEsol": 1.41, "HSE06": 2.33, "DD-PBE0": 2.14}}, "definitions": "A cell's barrier is the highest top on the lowest chain of hops found that takes the guest from its lowest site to a site at least 10 Å away, and counts from the lowest site. The search, in r²SCAN, pulled the guest from the low sites in many directions, ran elastic bands between some of them, converged the saddles that mattered, and relaxed to both sides of each. The other methods were run only at the first site and r²SCAN's one or two highest tops, so they can miss their own highest. It's that atom's own barrier, with no field and no other defect. The charge is the whole cell's, and the barrier has no correction for its images. The film's strain energy is that of its atoms as they stand, with the guest taken away, over the untouched film. Its lasting change compares the last site with the first, each emptied and relaxed. Two of the film's atoms count as bonded up to 0.33 Å over their covalent radii's sum, unless both are Si, Ge, B or P and they share two or more N, O or C neighbours. A bond is listed as broken or made only if their distance also changes by over 0.5 Å, and a metal's contacts with metals, Si or Ge aren't listed.", "this_charge's_mean_energy_over_the_stablest_at_mid-gap_eV": {"r²SCAN": 0.0, "HSE06": 0.0}, "mean_barrier_eV": {"r²SCAN+rVV10": 3.91, "PBEsol": 3.65, "HSE06": 3.92, "DD-PBE0": 3.91}, "methods_spread_percent_of_r²SCAN's": 7, "methods_agree_on_the_cells'_order": true, "rates": {"about": "log₁₀ of the rate a second of such a move, from each method's mean barrier, with an assumed prefactor of 10¹³ a second, no field, and the film and the charge unchanged. An error of 0.2 eV is 1.5 powers of ten at 400 °C.", "100 °C": {"r²SCAN": -39.5, "r²SCAN+rVV10": -39.8, "PBEsol": -36.3, "HSE06": -39.9, "DD-PBE0": -39.8, "r²SCAN's_slowest_and_fastest_cells": [-41.9, -37.1]}, "400 °C": {"r²SCAN": -16.1, "r²SCAN+rVV10": -16.3, "PBEsol": -14.3, "HSE06": -16.3, "DD-PBE0": -16.3, "r²SCAN's_slowest_and_fastest_cells": [-17.4, -14.8]}}, "by_cell": {"cell 1": {"search": "13 paths that a learned potential proposed, 234 pulls and 17 bands met 56 sites and 33 converged saddles, in 10,488 force calls, of which the last 4,810 gained little or nothing.", "barrier_eV": {"r²SCAN+rVV10": 4.08, "PBEsol": 3.74, "HSE06": 4.04, "DD-PBE0": 4.01, "RPA on r²SCAN's orbitals, at Γ only, with a screening cutoff of 400 eV": 4.04}, "r²SCAN": {"lowest_site": {"film's_bonds_changed": "none", "neighbours_Å": "N 2.35, N 2.38, N 2.47, N 2.55, N 2.82", "guest's_Bader_charge_e": 0.87, "cell's_moment_μB": 0, "film's_strain_energy_eV": 0.21, "atoms_within_3.6_Å_of_the_guest_xyz": "N 1.87 0.05 -1.41; N -0.47 -1.87 1.39; N -1.74 1.16 -1.30; N 1.22 2.18 0.53; N -2.35 0.32 1.53; N -2.43 -1.52 -1.04; Ta -3.04 0.15 -0.29; Ta 2.47 1.99 -1.01; N 2.27 0.09 2.52; Ta -1.43 -1.08 2.90; Ta 0.26 -3.50 0.70; Ta 2.83 -1.69 -1.40"}, "highest_top": {"distance_from_the_lowest_site_Å": 3.3, "film's_bonds_changed_since_then": {"made": {"Ta–N": 1}}, "neighbours_Å": "N 2.03, N 2.10, N 2.27, N 2.54, Ta 2.62, Ta 2.65, N 2.73, N 2.78, N 2.79", "guest's_Bader_charge_e": 0.82, "cell's_moment_μB": 0, "film's_strain_energy_eV": 1.57, "atoms_within_3.6_Å_of_the_guest_xyz": "N -0.91 -0.78 1.64; N 1.26 0.85 -1.44; N -1.64 1.47 -0.55; N 1.03 -2.17 -0.82; Ta -0.53 1.28 -2.23; Ta 2.46 -0.70 -0.70; Ta -1.67 1.14 1.78; N 2.34 -0.76 1.18; N 0.08 2.16 1.75; N -1.09 -0.72 -2.47; Ta 0.28 -2.49 1.30; Ta -0.24 -2.49 -2.43"}, "hops": [{"neighbours_at_the_top_Å": "N 2.03, N 2.10, N 2.27, N 2.54, Ta 2.62, Ta 2.65, N 2.73, N 2.78, N 2.79", "next_site_eV": 1.29, "neighbours_there_Å": "N 2.21, N 2.29, N 2.31, N 2.67, N 2.71, N 2.79, N 2.82", "guest_moves_Å": 6.0, "film's_largest_move_Å": 0.2}, {"top_eV": 2.49, "neighbours_at_the_top_Å": "N 2.05, N 2.21, N 2.67, N 2.69, N 2.70, Ta 2.74, N 2.80, Ta 2.89", "next_site_eV": 1.71, "neighbours_there_Å": "N 2.33, N 2.37, N 2.44, N 2.49, N 2.53, N 2.57, Ta 2.70, N 2.79", "guest_moves_Å": 3.8, "film's_largest_move_Å": 0.2}, {"top_eV": 3.61, "neighbours_at_the_top_Å": "N 2.04, N 2.10, N 2.30, N 2.32, Ta 2.61", "next_site_eV": 0.0, "neighbours_there_Å": "N 2.35, N 2.38, N 2.47, N 2.55, N 2.82", "guest_moves_Å": 4.4, "film's_largest_move_Å": 0.2}], "film's_bonds_changed_at_the_end": "none", "lasting_change_in_the_film_eV": 0.0}}, "cell 2": {"search": "3 paths that a learned potential proposed, 207 pulls and 17 bands met 39 sites and 13 converged saddles, in 8,130 force calls, of which the last 4,727 gained little or nothing.", "barrier_eV": {"r²SCAN+rVV10": 3.75, "PBEsol": 3.55, "HSE06": 3.8, "DD-PBE0": 3.8}, "r²SCAN": {"lowest_site": {"film's_bonds_changed": {"broken": {"Ta–N": 2}, "made": {"Ta–N": 4}}, "neighbours_Å": "N 2.38, N 2.47, N 2.53, N 2.70, N 2.70", "guest's_Bader_charge_e": 0.88, "cell's_moment_μB": 0, "film's_strain_energy_eV": 0.34, "atoms_within_3.6_Å_of_the_guest_xyz": "N 0.83 0.98 2.00; N -0.25 2.42 -0.43; N 1.96 -1.45 0.67; N -2.68 0.16 -0.24; N -1.16 -2.37 -0.56; N 2.75 1.34 -0.09; N -1.88 -0.73 2.31; N 0.65 0.86 -3.00; Ta -2.61 -1.67 0.77; Ta 2.68 0.38 1.68; Ta -0.74 2.26 -2.24; N 1.15 -2.11 -2.27; Ta 0.71 -3.17 -0.67; Ta -0.01 2.82 1.80; N 0.60 -1.30 3.15"}, "highest_top": {"distance_from_the_lowest_site_Å": 5.4, "film's_bonds_changed_since_then": {"broken": {"Ta–N": 5}, "made": {"Ta–N": 2}}, "neighbours_Å": "N 2.08, N 2.25, N 2.27, N 2.28, N 2.39, N 2.45, Ta 2.55, Ta 2.74, N 2.92", "guest's_Bader_charge_e": 0.8, "cell's_moment_μB": 0, "film's_strain_energy_eV": 1.43, "atoms_within_3.6_Å_of_the_guest_xyz": "N -0.42 -1.69 -1.13; N 0.00 1.49 1.69; N -1.75 1.44 -0.12; N 1.42 -0.95 1.51; N 0.18 1.54 -1.81; N -1.13 -1.54 1.53; Ta 0.11 2.55 -0.01; Ta 0.42 -2.57 0.48; Ta 0.49 -0.22 -2.68; Ta -1.09 0.11 2.56; N 2.23 1.86 0.35; Ta 1.94 0.94 2.06; N 2.23 -0.89 -2.15; Ta -2.10 1.57 -2.06; N -1.62 -0.15 -3.09"}, "hops": [{"neighbours_at_the_top_Å": "N 2.08, N 2.25, N 2.27, N 2.28, N 2.39, N 2.45, Ta 2.55, Ta 2.74, N 2.92", "next_site_eV": 1.83, "neighbours_there_Å": "N 2.09, N 2.26, N 2.33, N 2.35, N 2.51, N 2.90", "guest_moves_Å": 7.2, "film's_largest_move_Å": 0.5, "lesser_sites_passed": 2}, {"top_eV": 2.5, "neighbours_at_the_top_Å": "N 2.10, N 2.24, N 2.51, N 2.60, N 2.61, Ta 2.82, N 2.90, N 2.95", "next_site_eV": 0.52, "neighbours_there_Å": "N 2.26, N 2.27, N 2.32, N 2.47, N 2.61, N 2.71, Ta 3.54", "guest_moves_Å": 4.4, "film's_largest_move_Å": 0.8}], "film's_bonds_changed_at_the_end": {"broken": {"Ta–N": 4}, "made": {"Ta–N": 2}}, "lasting_change_in_the_film_eV": -0.05}}}, "run_times": ["further relaxations at one charge, in r²SCAN at the searches' cutoff, in our DFT code, 2 runs (113 atoms): 1,109 to 1,188 s each on 8 vCPUs (AMD EPYC).", "a stretch of the search for hops, in r²SCAN at the searches' cutoff, in our DFT code, 7 runs (113 atoms): 1,533 to 8,102 s each on 16 vCPUs (AMD EPYC, Intel Xeon).", "searches for saddles and their ends with a learned potential, and not DFT, 4 runs (113 atoms): 651 to 712 s each on one shared H100.", "saddles from proposed paths, in r²SCAN at the searches' cutoff, in our DFT code, 2 runs (113 atoms): 2,181 to 7,605 s each on 8 vCPUs (AMD EPYC, Intel Xeon).", "single points in r²SCAN, with the search for lower states, in our DFT code, 5 runs (112 to 113 atoms): 240 to 2,163 s each on 8 vCPUs (AMD EPYC, Intel Xeon).", "single points in r²SCAN, then r²SCAN+rVV10, then PBEsol, with the search for lower states, in our DFT code, 4 runs (113 atoms): 260 to 428 s each on 8 vCPUs (Intel Xeon).", "single points in HSE06, then DD-PBE0, with the search for lower states, in our DFT code, 4 runs (113 atoms): 19 to 28 s each on one H100.", "relaxations of the film with the guest taken out, in r²SCAN at the searches' cutoff, in our DFT code, 2 runs (112 atoms): 224 to 238 s each on 4 vCPUs (Intel Xeon).", "single point with r²SCAN, then the RPA, in our DFT code, 2 runs (113 atoms): 53 to 57 s each on one H100."]}